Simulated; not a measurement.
{"formula": "Cu2MgSiSeS3", "space_group": "Cm", "property": "effective masses", "method": {"name": "r²SCAN without spin–orbit coupling or phonons, as the bare bands' conductivity masses, averaged over each edge's carriers at 300 K", "program": "The DFT code and BoltzTraP2 26.3.1", "known_error": "In our tests against HSE06 with spin–orbit coupling, r²SCAN's mean masses were 8% off for the electrons of 12 semiconductors and 13% off for the holes of nine, which were mostly too light."}, "notes": ["A carrier's mass is the harmonic mean over directions.", "The distance to the next band is the least at one k-point, among the states within 0.1 eV of the edge.", "The remaining notes are on the crystal's structure and ground state.", "r²SCAN puts Cu's and Ag's filled d levels too high, so such a compound's gap is typically 0.6 to 1.1 eV too narrow, and can close."], "values": {"electron_mass_mₑ": 0.28, "electron_masses_by_direction_mₑ": {"along b": 0.25, "at 19° from a": 0.27, "at 19° from the normal to the ab plane": 0.31}, "electron_density_of_states_mass_mₑ": 0.26, "effective_density_of_conduction_states_at_300_K_per_cm3": 3.4e+18, "conduction_bottom_at": "Γ", "distance_to_the_next_conduction_band_eV": 0.29, "hole_mass_mₑ": 1.2, "hole_masses_by_direction_mₑ": {"along b": 0.96, "at 3° from c": 1.3, "at 3° from the normal to the bc plane": 1.6}, "hole_density_of_states_mass_mₑ": 1.9, "effective_density_of_valence_states_at_300_K_per_cm3": 6.8e+19, "valence_top_at": "Γ", "distance_to_the_next_valence_band_eV": 0.01}, "structure": {"cell": {"a": 7.73, "b": 7.721, "c": 6.441, "beta": 126.3}, "sites": [["Cu", "4b", 0, 0.236, 0], ["Mg", "2a", 0.4919, 0, 0.4728], ["Si", "2a", 0.9838, 0, 0.4828], ["Se", "2a", 0.3495, 0, 0.7463], ["S", "2a", 0.8866, 0, 0.7335], ["S", "4b", 0.364, 0.2769, 0.2341]], "relaxed_in": "r²SCAN", "starting_structure": "a calculated one from the Open Quantum Materials Database"}, "ground_state": {"method": "r²SCAN", "program": "dft", "energy_above_hull_meV_per_atom": 15, "magnetic_order": "none"}, "run_times": {"this_property": ["r²SCAN single point with band energies (8 atoms, 60 k-points, bands at 116 k-points): 19 s on 4 vCPUs (AMD EPYC).", "r²SCAN single point with band energies, 4 runs (8 atoms, 60 k-points): from 11 s (bands at 286 k-points) to 14 s (bands at 320 k-points) on 16 vCPUs (AMD EPYC), summing to 47 s.", "BoltzTraP2, band interpolation and Boltzmann transport (8 atoms, 5 bands, 635 irreducible k-points): 9 s on 4 vCPUs (Intel Xeon).", "Together these used 14 vCPU-minutes."]}}